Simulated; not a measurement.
{"formula": "TlAl(SO4)2", "space_group": "P-3m1", "property": "spin–orbit splittings at the band edges", "method": {"name": "r²SCAN with spin–orbit coupling", "program": "dft", "known_error": "In our tests on 11 semiconductors with no atom heavier than tellurium, r²SCAN's split-off energies were typically 5% under the measured ones (in Carrier and Wei, arXiv:cond-mat/0403409), while its gaps are usually too narrow, and its spin splittings have had only one test against measurement (Sakano et al., arXiv:1205.3005)."}, "notes": ["The bands, and so the gap, were made self-consistent with spin–orbit coupling, with no atom moved.", "The crystal has an inversion, which with time reversal keeps every level twofold, so no band's spins are split.", "The remaining notes are on the crystal's structure and ground state.", "The gap in r²SCAN is typically 20 to 30% too narrow, by our tests.", "With spin–orbit coupling a gap in r²SCAN is usually too narrow, so it needn't be nearer the real one than the gap without."], "caution": "The crystal's structure or ground state is in some doubt; see the notes after the results.", "values": {"r²SCAN_gap_without_the_coupling_eV": 5.62, "r²SCAN_gap_with_the_coupling_eV": 5.28, "valence_top_at": "A", "conduction_bottom_at": "A", "valence_spin_splitting_meV": 0, "valence_spin_splitting_coefficient_α_eV_Å": 0, "conduction_spin_splitting_meV": 0, "conduction_spin_splitting_coefficient_α_eV_Å": 0}, "structure": {"cell": {"a": 4.992, "c": 8.017}, "sites": [["Tl", "1a", 0, 0, 0], ["Al", "1b", 0, 0, 0.5], ["S", "2d", "1/3", "2/3", 0.2977], ["O", "2d", "1/3", "2/3", 0.1168], ["O", "6i", 0.1727, 0.8273, 0.3596]], "relaxed_in": "r²SCAN", "starting_structure": "a calculated one from the Materials Cloud three-dimensional crystals database, as copied in the data set Massive Atomic Diversity"}, "ground_state": {"method": "r²SCAN", "program": "dft", "energy_above_hull_meV_per_atom": 36, "magnetic_order": "none"}, "notes_on_the_results": {"notes": ["Without the coupling, the conduction edge at A has three levels within 1.74 eV. With it, the second pair of levels there lies 1.57 eV higher than the first, and the third 2.24 eV higher. The closest fit to one threefold level has a split-off energy of 1.06 eV. That doesn't count as a value, since levels so far apart may be unrelated, and fit by chance.", "Without the coupling, the valence edge isn't a threefold level that lies clear of the other bands, so it gets no split-off energy.", "The remaining notes are on the crystal's structure and ground state.", "The crystal lies 36 meV per atom above another structure of this formula, one built by analogy with a form of RbAlS₂O₈, in space group P-3."]}, "run_times": {"this_property": ["r²SCAN+SOC single point with band energies (12 atoms, 75 k-points, with a search for the band edges over many further k-points): 8 s on 16 vCPUs (AMD EPYC)."]}}